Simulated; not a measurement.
{"layers_of": "P", "formula": "P", "series": "Only the coverage changes.", "face": "tetragonal MoSi₂(110)", "about": "Part of a network of reactions for the thermal atomic layer deposition of MoSi2 on itself. The slab was cut from the crystal at rev-vdW-DF2's lattice (a = 3.215, c = 7.867 Å), and is 6.8 Å thick, with its lowest 50% of atoms held and Mo and Si outermost. In rev-vdW-DF2 its surface energy is 8% above that of the lowest face that was tried, (112), at chemical potentials midway between those of the film's equilibria with its two neighbouring solids. In rev-vdW-DF2's tests of this slab with Cl, CO and an adatom, a finer k-mesh than the energies' moved an energy of adsorption by up to 0.005 eV (0.2%), a wider cell (where the site was the same) by 0.007 eV (0.3%), and more held layers by 0.04 eV (2.1%), where the percentages are of those energies' mean size. The film is taken to be this form of the crystal, though it may grow in another, or be amorphous.", "method": "Plane-wave PAW DFT in our DFT code. rev-vdW-DF2 made the structures and vibrations, from starts that learned potentials proposed, and r²SCAN+rVV10, optB88-vdW and RPBE are single points on those structures. optB88-vdW is close kin to rev-vdW-DF2, so their agreement shows little. RPBE has no dispersion, so it binds large fragments too weakly, to the slab and to each other. A star marks what is adsorbed. Energies are electronic, with no zero-point energy unless they say so. PET-MAD ran with D3 dispersion. The slab is Mo28Si56, with its lowest 42 atoms held, in a cell of 1.25 nm² by 22.5 Å, with a dipole correction. Its k-mesh is 2×2 shifted for structures and 3×3 for energies, which are extrapolated from a Gaussian smearing of 0.2 eV. Each energy had a search for lower electronic states. rev-vdW-DF2's also tested for a magnet, and the other methods have spin only where it found one. Each layer is the lowest that was found with every copy whole and touching the slab, and with no atom of the slab over about 1.8 Å from its site. It has to repeat with the cell, so an order that doesn't fit is missed. Copies may not come within bonding distance, of about 1.25 single bonds, except by metal, Si or B atoms, or as bare P. Nothing here tests a layer against breaking up, or against a compound of the film.", "known_errors": ["Against 9 binding energies of H, O and small molecules on Ru, Rh and Ir, derived from measurements, the mean absolute error was 0.33 eV (29% of the mean size) in rev-vdW-DF2, 0.49 (43%) in r²SCAN+rVV10, 0.33 (29%) in optB88-vdW and 0.29 (25%) in RPBE. In rev-vdW-DF2, all of them were too strong. RPBE's error is mostly that of NH₃ and two alkanes, which it binds too weakly or not at all. In rev-vdW-DF2, 7 differences between them of over 0.2 eV (0.61 on average) were 25% off, and 100% had the right sign. So rev-vdW-DF2 missed our pass mark (0.2 eV and 25%, with differences under 50% off and 85% right in sign). Trends between faces are barely tested. No measured case had a halogen, a precursor or a large ligand, or was on Mo or a compound.", "Against the 7 densest layers seen in vacuum on Ru and Rh, the mean absolute error was 0.10 of a layer (17% of the mean size) in rev-vdW-DF2, 0.14 (23%) in r²SCAN+rVV10, 0.10 (17%) in optB88-vdW and 0.08 (14%) in RPBE. Ours end where one more molecule binds by under 30 kT, partly at assumed temperatures, and Cl's and Br's were 56% and 31% too dense in rev-vdW-DF2, though slow sticking may limit the measured ones. Against 2 measured falls of binding with coverage on Ru, the mean absolute error was 0.18 eV (41% of the mean size) in rev-vdW-DF2, 0.15 (34%) in r²SCAN+rVV10, 0.18 (40%) in optB88-vdW and 0.07 (16%) in RPBE. So rev-vdW-DF2 met our pass mark (20% in the layers, and 0.2 eV and 50% in the falls). No measured case was of a large ligand, or on Mo or a compound.", "For 42 random fragments and faces, a search twice as long from another seed differed by 0.010 eV a copy on average over 216 counts (4% of their mean change with coverage), and 0.24 at worst, where no atom of the slab had moved by over 0.8 Å. Where one had, it was 0.037 eV a copy on average over 69 counts (11% of their mean change with coverage), and 0.23 at worst.", "In 54 random cases with no spin in the narrower cells, VASP's r²SCAN+rVV10 gave the changes in a copy's mean energy with coverage within 0.011 eV of this program's on average (2.4% of their mean size), and 0.05 eV at worst."], "search": "At each count the learned potential PET-MAD began 64 to 128 relaxations, of ordered and random arrangements and of changes to the lowest. Another learned potential also ranked the lowest, with short anneals. DFT relaxed up to 4 of each count, and a lower one may exist.", "reaction": "PH3(g) → P* + 1.5 H2(g)", "how_to_read": "A further copy's energy is the mean for those added since the row before. Structures have z from the clean slab's highest atom. Only the last listed copy vibrates, with everything else still, and it needn't be a typical one.", "clean_face_in_rev-vdW-DF2": {"sides_Å": [[12.02, 0.0], [-6.0, 10.42]], "repeats_of_its_smallest_cell": 7, "work_function_eV": 4.45, "highest_atoms_Å": "Si -1.30 7.20 -2.26; Si -4.73 10.17 -2.26; Si 2.13 4.22 -2.26; Si 2.99 8.68 -2.26; Si 5.56 1.24 -2.26; Si 6.42 5.71 -2.26; Si 9.86 2.73 -2.26; Si 0.45 9.17 -2.26; Si 3.02 1.73 -2.26; Si 3.88 6.20 -2.26; Si 10.75 0.25 -2.26; Si 7.31 3.22 -2.26; Si -3.84 7.69 -2.26; Si -0.41 4.71 -2.26; Mo -2.14 9.67 -2.31; Mo 0.43 2.23 -2.31; Mo 1.29 6.70 -2.31; Mo 8.16 0.74 -2.31; Mo 4.72 3.72 -2.31; Mo 5.58 8.19 -2.31; Mo -3.00 5.21 -2.31; Si -0.90 9.43 0.00; Si 1.68 1.99 0.00; Si 2.54 6.45 0.00; Si 9.40 0.50 0.00; Si 5.97 3.48 0.00; Si 6.83 7.94 0.00; Si -1.76 4.97 0.00; Si 0.04 6.94 0.00; Si -3.39 9.92 0.00; Si 3.48 3.96 0.00; Si 4.34 8.43 0.00; Si 6.91 0.99 0.00; Si 7.77 5.45 0.00; Si -0.82 2.48 0.00; Mo -2.57 7.44 -0.11; Mo 0.00 0.00 -0.11; Mo 0.86 4.46 -0.11; Mo 1.72 8.93 -0.11; Mo 4.29 1.49 -0.11; Mo 5.15 5.95 -0.11; Mo 8.59 2.98 -0.11"}, "layers": [{"copies": 1, "per_nm²": 0.8, "each_further_copy_eV": {"rev-vdW-DF2": -1.73, "r²SCAN+rVV10": -1.82, "optB88-vdW": -1.68, "RPBE": -1.38, "range": "0.44 eV, 27% of their mean size (0.14 eV without RPBE)", "signs": "agree"}, "in_rev-vdW-DF2": {"copies_by_their_bonds": {"P to 2 Mo and 2 Si": 1}, "bonds_to_the_slab_Å": {"P–Mo": "2.85", "P–Si": "2.24"}, "mean_bader_charge_e": -1.11, "work_function_eV": 4.64, "largest_move_of_a_slab_atom_Å": 0.16, "the_last_copy's_wavenumbers_cm-1": "104 260 362", "structure_Å": "P 9.02 5.21 1.70"}}, {"copies": 3, "per_nm²": 2.4, "each_further_copy_eV": {"rev-vdW-DF2": -1.52, "r²SCAN+rVV10": -1.56, "optB88-vdW": -1.46, "RPBE": -1.12, "range": "0.44 eV, 31% of their mean size (0.10 eV without RPBE)", "signs": "agree"}, "mean_of_all_copies_eV": {"rev-vdW-DF2": -1.59, "r²SCAN+rVV10": -1.65, "optB88-vdW": -1.53, "RPBE": -1.21}, "in_rev-vdW-DF2": {"copies_by_their_bonds": {"P to 2 Mo and 2 Si": 3}, "bonds_to_the_slab_Å": {"P–Mo": "2.72 to 2.97", "P–Si": "2.20 to 2.25"}, "to_the_nearest_other_copy_Å": "4.74 to 5.95", "mean_bader_charge_e": -1.09, "work_function_eV": 4.95, "largest_move_of_a_slab_atom_Å": 0.29, "the_last_copy's_wavenumbers_cm-1": "154 315 348", "structure_Å": "P -3.03 5.08 1.71; P -2.12 9.74 1.71; P 3.01 5.20 1.48"}}, {"copies": 7, "per_nm²": 5.6, "each_further_copy_eV": {"rev-vdW-DF2": -1.09, "r²SCAN+rVV10": -1.07, "optB88-vdW": -1.05, "RPBE": -0.7, "range": "0.39 eV, 40% of their mean size (0.04 eV without RPBE)", "signs": "agree"}, "mean_of_all_copies_eV": {"rev-vdW-DF2": -1.3, "r²SCAN+rVV10": -1.32, "optB88-vdW": -1.26, "RPBE": -0.91}, "in_rev-vdW-DF2": {"copies_by_their_bonds": {"P to 2 Mo and 2 Si": 7}, "bonds_to_the_slab_Å": {"P–Mo": "2.95 to 2.96", "P–Si": "2.24"}, "to_the_nearest_other_copy_Å": "4.54", "mean_bader_charge_e": -0.99, "work_function_eV": 5.62, "largest_move_of_a_slab_atom_Å": 0.08, "the_last_copy's_wavenumbers_cm-1": "97 246 370", "structure_Å": "P 9.01 5.20 1.78; P 0.43 2.23 1.78; P -2.14 9.67 1.78; P 8.15 0.74 1.78; P 1.29 6.69 1.78; P 4.72 3.72 1.78; P 5.58 8.18 1.78"}}, {"copies": 10, "per_nm²": 8.0, "each_further_copy_eV": {"rev-vdW-DF2": -0.41, "r²SCAN+rVV10": -0.28, "optB88-vdW": -0.29, "RPBE": 0.05, "range": "0.46 eV, 179% of their mean size (0.13 eV without RPBE)", "signs": "differ, but only by RPBE's"}, "mean_of_all_copies_eV": {"rev-vdW-DF2": -1.04, "r²SCAN+rVV10": -1.0, "optB88-vdW": -0.97, "RPBE": -0.63}, "in_rev-vdW-DF2": {"copies_by_their_bonds": {"P to 2 Mo and 2 Si": 5, "P to 1 Mo and 2 Si": 3, "P to 1 Mo and 1 Si": 2}, "bonds_to_the_slab_Å": {"P–Mo": "2.44 to 3.01", "P–Si": "2.24 to 2.68"}, "to_the_nearest_other_copy_Å": "2.17 to 3.98", "contacts_of_bonding_length_between_copies": {"P–P": 4}, "mean_bader_charge_e": -0.63, "work_function_eV": 5.36, "largest_move_of_a_slab_atom_Å": 0.15, "the_last_copy_is_bonded": "P to 1 Mo and 1 Si", "the_last_copy's_wavenumbers_cm-1": "207 231 347", "structure_Å": "P -2.12 9.65 1.79; P 4.72 3.75 1.81; P 1.38 7.76 2.01; P 0.42 2.19 1.76; P 8.17 0.78 1.78; P 5.75 9.25 2.02; P 6.46 6.90 2.10; P 0.92 5.64 2.01; P 9.06 5.18 1.76; P 4.32 7.31 2.10"}}, {"copies": 14, "per_nm²": 11.2, "each_further_copy_eV": {"rev-vdW-DF2": -0.37, "r²SCAN+rVV10": -0.23, "optB88-vdW": -0.25, "RPBE": 0.11, "range": "0.48 eV, 200% of their mean size (0.14 eV without RPBE)", "signs": "differ, but only by RPBE's"}, "mean_of_all_copies_eV": {"rev-vdW-DF2": -0.85, "r²SCAN+rVV10": -0.78, "optB88-vdW": -0.76, "RPBE": -0.42}, "in_rev-vdW-DF2": {"copies_by_their_bonds": {"P to 1 Mo and 1 Si": 7, "P to 1 Mo and 2 Si": 4, "P to 2 Mo and 2 Si": 3}, "bonds_to_the_slab_Å": {"P–Mo": "2.53 to 2.93", "P–Si": "2.23 to 2.71"}, "to_the_nearest_other_copy_Å": "2.14 to 3.38", "contacts_of_bonding_length_between_copies": {"P–P": 9}, "mean_bader_charge_e": -0.43, "work_function_eV": 5.06, "largest_move_of_a_slab_atom_Å": 0.23, "the_last_copy_is_bonded": "P to 1 Mo and 2 Si", "the_last_copy's_wavenumbers_cm-1": "226 291 359", "structure_Å": "P 2.23 11.15 1.76; P 7.89 4.10 2.23; P 4.91 0.42 2.27; P 4.75 3.65 1.70; P 5.47 9.10 1.98; P 0.43 2.30 1.73; P 0.75 8.01 2.10; P -3.77 6.41 2.12; P -1.46 8.56 2.12; P 2.80 0.71 1.93; P 5.98 6.88 2.04; P 2.33 5.31 2.00; P 0.26 5.79 2.26; P -2.04 3.74 1.93"}}, {"copies": 17, "per_nm²": 13.6, "each_further_copy_eV": {"rev-vdW-DF2": 0.11, "r²SCAN+rVV10": 0.3, "optB88-vdW": 0.22, "RPBE": 0.58, "range": "0.47 eV, 155% of their mean size (0.19 eV without RPBE)", "signs": "agree"}, "mean_of_all_copies_eV": {"rev-vdW-DF2": -0.68, "r²SCAN+rVV10": -0.59, "optB88-vdW": -0.59, "RPBE": -0.24}, "in_rev-vdW-DF2": {"copies_by_their_bonds": {"P to 1 Mo and 1 Si": 10, "P to 1 Mo": 4, "P to 1 Mo and 2 Si": 2, "P to 2 Mo and 2 Si": 1}, "bonds_to_the_slab_Å": {"P–Mo": "2.53 to 2.91", "P–Si": "2.23 to 2.73"}, "to_the_nearest_other_copy_Å": "2.16 to 3.16", "contacts_of_bonding_length_between_copies": {"P–P": 19}, "mean_bader_charge_e": -0.31, "work_function_eV": 4.61, "largest_move_of_a_slab_atom_Å": 0.23, "the_last_copy_is_bonded": "P to 1 Mo and 1 Si", "the_last_copy's_wavenumbers_cm-1": "215 257 297", "structure_Å": "P 9.55 2.91 2.43; P 3.18 0.40 2.15; P 5.39 9.37 2.18; P -2.24 5.80 2.15; P 4.75 3.35 1.94; P 8.39 1.14 1.94; P 0.57 7.30 2.02; P 5.19 1.24 2.40; P 7.97 4.40 2.19; P 3.33 8.37 2.10; P -1.61 8.86 2.04; P -3.34 7.63 2.47; P 6.13 7.21 2.02; P 1.41 9.25 2.65; P 3.88 6.12 2.25; P 0.53 2.18 1.73; P 1.62 5.34 2.15"}}, {"copies": 18, "per_nm²": 14.4, "each_further_copy_eV": {"rev-vdW-DF2": 0.65, "r²SCAN+rVV10": 0.88, "optB88-vdW": 0.76, "RPBE": 1.2, "range": "0.55 eV, 63% of their mean size (0.23 eV without RPBE)", "signs": "agree"}, "mean_of_all_copies_eV": {"rev-vdW-DF2": -0.61, "r²SCAN+rVV10": -0.51, "optB88-vdW": -0.51, "RPBE": -0.16}, "in_rev-vdW-DF2": {"copies_by_their_bonds": {"P to 1 Mo and 1 Si": 11, "P to 1 Mo": 4, "P to 1 Mo and 2 Si": 2, "P to 2 Mo and 2 Si": 1}, "bonds_to_the_slab_Å": {"P–Mo": "2.50 to 2.94", "P–Si": "2.23 to 2.85"}, "to_the_nearest_other_copy_Å": "2.14 to 3.03", "contacts_of_bonding_length_between_copies": {"P–P": 21}, "mean_bader_charge_e": -0.29, "work_function_eV": 4.51, "largest_move_of_a_slab_atom_Å": 0.23, "the_last_copy_is_bonded": "P to 1 Mo and 1 Si", "the_last_copy's_wavenumbers_cm-1": "187 257 306", "structure_Å": "P 0.56 2.17 1.74; P 4.82 10.20 2.40; P 6.65 9.11 2.24; P 3.21 0.44 2.18; P 9.54 2.82 2.42; P 4.74 3.40 1.94; P 3.35 8.45 2.06; P 5.19 1.29 2.42; P -1.63 8.88 2.04; P -3.20 7.49 2.55; P -2.10 5.69 2.11; P 6.21 6.86 2.16; P 8.06 4.38 2.23; P 1.40 9.19 2.67; P 0.53 7.29 2.03; P 4.04 6.23 2.30; P 8.27 1.13 1.89; P 1.61 5.36 2.09"}}, {"copies": 19, "per_nm²": 15.2, "each_further_copy_eV": {"rev-vdW-DF2": 0.6, "r²SCAN+rVV10": 0.8, "optB88-vdW": 0.69, "RPBE": 1.04, "range": "0.44 eV, 56% of their mean size (0.20 eV without RPBE)", "signs": "agree"}, "mean_of_all_copies_eV": {"rev-vdW-DF2": -0.54, "r²SCAN+rVV10": -0.44, "optB88-vdW": -0.45, "RPBE": -0.1}, "in_rev-vdW-DF2": {"copies_by_their_bonds": {"P to 1 Mo and 1 Si": 10, "P to 1 Mo": 4, "P to 1 Mo and 2 Si": 3, "P to 1 Si": 2}, "bonds_to_the_slab_Å": {"P–Mo": "2.51 to 2.72", "P–Si": "2.23 to 2.84"}, "to_the_nearest_other_copy_Å": "2.15 to 2.37", "contacts_of_bonding_length_between_copies": {"P–P": 25}, "mean_bader_charge_e": -0.26, "work_function_eV": 4.58, "largest_move_of_a_slab_atom_Å": 0.31, "the_last_copy_is_bonded": "P to 1 Si", "the_last_copy's_wavenumbers_cm-1": "177 217 230", "structure_Å": "P -4.85 11.40 2.07; P -0.15 2.82 2.08; P 9.20 1.34 2.17; P 3.71 2.64 2.23; P 3.25 8.65 2.30; P 9.66 4.29 2.08; P -3.04 8.99 1.89; P 5.04 6.50 2.37; P 1.36 4.33 2.58; P -1.07 9.47 2.73; P 5.27 4.38 2.02; P 1.81 7.12 1.86; P 5.33 1.20 2.21; P 1.65 10.15 2.37; P 7.92 3.05 2.55; P -3.49 6.18 1.90; P -0.10 5.90 2.10; P 11.65 -0.56 2.37; P 7.02 7.96 2.73"}}, {"copies": 21, "per_nm²": 16.8, "each_further_copy_eV": {"rev-vdW-DF2": 1.04, "r²SCAN+rVV10": 1.21, "optB88-vdW": 1.26, "RPBE": 1.5, "range": "0.46 eV, 37% of their mean size (0.22 eV without RPBE)", "signs": "agree"}, "mean_of_all_copies_eV": {"rev-vdW-DF2": -0.39, "r²SCAN+rVV10": -0.28, "optB88-vdW": -0.29, "RPBE": 0.06}, "in_rev-vdW-DF2": {"copies_by_their_bonds": {"P to 1 Mo and 1 Si": 8, "P to 1 Mo": 6, "P to 1 Mo and 2 Si": 5, "P to 1 Si": 2}, "bonds_to_the_slab_Å": {"P–Mo": "2.50 to 2.78", "P–Si": "2.25 to 2.87"}, "to_the_nearest_other_copy_Å": "2.14 to 2.28", "contacts_of_bonding_length_between_copies": {"P–P": 36}, "mean_bader_charge_e": -0.26, "work_function_eV": 4.48, "largest_move_of_a_slab_atom_Å": 0.43, "the_last_copy_is_bonded": "P to 1 Si", "the_last_copy's_wavenumbers_cm-1": "197 244 293", "structure_Å": "P 7.12 2.06 1.82; P 4.79 4.15 1.80; P 9.59 3.23 2.38; P -2.13 5.70 2.08; P 4.63 1.77 2.73; P 9.08 1.14 2.07; P 5.27 6.24 2.31; P -3.99 7.81 2.21; P -0.18 2.96 2.19; P -1.83 7.81 2.57; P 1.06 9.65 2.28; P -1.21 10.11 2.06; P 0.09 5.10 2.44; P 2.54 1.86 2.18; P 2.28 4.63 2.44; P 5.26 8.59 1.87; P 2.88 6.76 2.66; P -0.40 0.19 2.65; P -4.33 10.24 2.09; P 0.80 7.54 2.03; P 7.42 5.69 2.80"}}], "denser_layers": "With 22 copies DFT's relaxations left no such layer: a copy rose out of contact with the slab (5 starts). So the last row is where the search ended, and a real layer may saturate before or after it.", "lower_structures": ["In rev-vdW-DF2, with 21 in the cell, a start in which a copy rose out of contact with the slab ended 1.44 eV a cell lower, so that layer is at best metastable."], "whether_the_methods_agree_on_further_copies": {"margin_eV": 0.05, "on_each_member's_sign": {"agree": 7, "disagree": 1, "too_close_to_tell": 1}, "on_each_pair's_order": {"agree": 34, "disagree": 0, "too_close_to_tell": 2}}, "run_times": ["a search for a fragment's layers with the learned potential PET-MAD (112 atoms): 5,449 s on 16 vCPUs (Intel Xeon).", "anneals by molecular dynamics, and relaxations with a learned potential, and not DFT, 10 runs (85 to 106 atoms): 83 to 135 s each on one shared H100.", "relaxations with a learned potential, and not DFT, 10 runs (85 to 106 atoms): 1 to 3 s each on one shared H100.", "rev-vdW-DF2 relaxation of a slab in our DFT code, 39 runs (84 to 106 atoms): 23 to 822 s each on 16 vCPUs (AMD EPYC, Intel Xeon).", "rev-vdW-DF2 single point on a slab in our DFT code, with a search for lower electronic states, 11 runs (84 to 105 atoms): 35 to 1,051 s each on 16 vCPUs (AMD EPYC, Intel Xeon).", "r²SCAN+rVV10 single point on a slab in our DFT code, with a search for lower electronic states, 10 runs (84 to 105 atoms): 130 to 407 s each on 16 vCPUs (AMD EPYC, Intel Xeon).", "optB88-vdW single point on a slab in our DFT code, with a search for lower electronic states, 10 runs (84 to 105 atoms): 39 to 124 s each on 16 vCPUs (AMD EPYC, Intel Xeon).", "RPBE single point on a slab in our DFT code, with a search for lower electronic states, 10 runs (84 to 105 atoms): 27 to 101 s each on 16 vCPUs (AMD EPYC, Intel Xeon).", "rev-vdW-DF2 force constants of an adsorbate by finite differences in our DFT code, 9 runs (85 to 105 atoms): 78 to 296 s each on 16 vCPUs (AMD EPYC, Intel Xeon)."]}